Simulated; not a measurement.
{"series": "dissociative adsorption, as the crystal changes (reaction: CBr₄(g) → CBr₃* + Br*; face: (001)-β2(2×4); cover of the other sites: none; site: a threefold atom at the trench's edge and the dimer atom that it bears)", "what_changes": "the crystal", "about": "These values are gathered from the members' own records, and the series may have further members that aren't given here. A pair of members is compared in the methods that have both. The methods disagree on it if two put it in opposite orders, each by more than any stated margin, and it's otherwise too close to tell if one is within that margin. Signs are counted likewise. A percentage is null where the mean size is within the margin. Agreement between methods doesn't show that they're right.", "quantities": [{"quantity": "the adsorption energy, in eV", "methods_and_checks": ["Plane-wave PAW DFT on slabs in the DFT code, with no zero-point terms. A learned potential proposed the structures, r²SCAN+rVV10 converged them, and any other method is a single point on those. This sort of step missed our check against measurements. Against 3 measured activation energies of hydrides' and HCl's sticking on Si(001) and Ge(001), with zero-point terms added and the lowest of our mechanisms for each, r²SCAN+rVV10 was off by 0.33 eV on average (98% of their mean size), and too low in each. On the same structures the error was 0.26 eV (77%) in HSE06-D3(BJ), 0.21 eV (62%) in rev-vdW-DF2, 0.19 eV (57%) in RPBE. An apparent activation energy of sticking is only a rough measure of the saddle's energy from the gas. RPBE has no dispersion term, so can put a state that dispersion binds, as it does a large adsorbed molecule, far too high. The methods' agreement is therefore also counted without it."], "members": [{"member": "GaAs, at a threefold atom at the trench's edge and the dimer atom that it bears (bare Ga and bare As)", "r²SCAN+rVV10": -0.76, "HSE06-D3(BJ)": -0.95, "rev-vdW-DF2": -0.7, "RPBE": 0.07, "ωB97M-V": -0.49}, {"member": "InAs, at a threefold atom at the trench's edge and the dimer atom that it bears (bare In and bare As)", "r²SCAN+rVV10": -0.83, "HSE06-D3(BJ)": -1.02, "rev-vdW-DF2": -0.73, "RPBE": 0.11}], "agreement": {"margin": 0.03, "all methods but RPBE": {"on_each_member's_sign": {"agree": 2, "disagree": 0}, "on_each_pair's_order": {"agree": 0, "disagree": 0, "too_close_to_tell": 1}}, "all methods": {"on_each_member's_sign": {"agree": 0, "disagree": 2}, "on_each_pair's_order": {"agree": 0, "disagree": 1}}, "HSE06-D3(BJ) against r²SCAN+rVV10": {"on_each_member's_sign": {"agree": 2, "disagree": 0}, "on_each_pair's_order": {"agree": 1, "disagree": 0}, "mean_difference": -0.19, "mean_absolute_difference_as_percent_of_the_mean_size": 23.9, "mean_absolute_difference_in_changes_between_members_as_percent_of_their_mean_size": 0.0}, "rev-vdW-DF2 against r²SCAN+rVV10": {"on_each_member's_sign": {"agree": 2, "disagree": 0}, "on_each_pair's_order": {"agree": 0, "disagree": 0, "too_close_to_tell": 1}, "mean_difference": 0.08, "mean_absolute_difference_as_percent_of_the_mean_size": 10.1, "mean_absolute_difference_in_changes_between_members_as_percent_of_their_mean_size": 57.1}, "RPBE against r²SCAN+rVV10": {"on_each_member's_sign": {"agree": 0, "disagree": 2}, "on_each_pair's_order": {"agree": 0, "disagree": 1}, "mean_difference": 0.885, "mean_absolute_difference_as_percent_of_the_mean_size": 111.3, "mean_absolute_difference_in_changes_between_members_as_percent_of_their_mean_size": 157.1}}}, {"quantity": "the reaction energy, in eV", "methods_and_checks": ["Plane-wave PAW DFT on slabs in the DFT code, with no zero-point terms. A learned potential proposed the structures, r²SCAN+rVV10 converged them, and any other method is a single point on those. This sort of step missed our check against measurements. Against 3 measured activation energies of hydrides' and HCl's sticking on Si(001) and Ge(001), with zero-point terms added and the lowest of our mechanisms for each, r²SCAN+rVV10 was off by 0.33 eV on average (98% of their mean size), and too low in each. On the same structures the error was 0.26 eV (77%) in HSE06-D3(BJ), 0.21 eV (62%) in rev-vdW-DF2, 0.19 eV (57%) in RPBE. An apparent activation energy of sticking is only a rough measure of the saddle's energy from the gas. RPBE has no dispersion term, so can put a state that dispersion binds, as it does a large adsorbed molecule, far too high. The methods' agreement is therefore also counted without it."], "members": [{"member": "GaAs, at a threefold atom at the trench's edge and the dimer atom that it bears (bare Ga and bare As)", "r²SCAN+rVV10": -2.55, "HSE06-D3(BJ)": -2.86, "rev-vdW-DF2": -2.23, "RPBE": -1.19, "ωB97M-V": -2.67}, {"member": "InAs, at a threefold atom at the trench's edge and the dimer atom that it bears (bare In and bare As)", "r²SCAN+rVV10": -2.54, "HSE06-D3(BJ)": -2.82, "rev-vdW-DF2": -2.2, "RPBE": -1.25}], "agreement": {"margin": 0.03, "all methods but RPBE": {"on_each_member's_sign": {"agree": 2, "disagree": 0}, "on_each_pair's_order": {"agree": 0, "disagree": 0, "too_close_to_tell": 1}}, "all methods": {"on_each_member's_sign": {"agree": 2, "disagree": 0}, "on_each_pair's_order": {"agree": 0, "disagree": 1}}, "HSE06-D3(BJ) against r²SCAN+rVV10": {"on_each_member's_sign": {"agree": 2, "disagree": 0}, "on_each_pair's_order": {"agree": 0, "disagree": 0, "too_close_to_tell": 1}, "mean_difference": -0.295, "mean_absolute_difference_as_percent_of_the_mean_size": 11.6, "mean_absolute_difference_in_changes_between_members_as_percent_of_their_mean_size": null}, "rev-vdW-DF2 against r²SCAN+rVV10": {"on_each_member's_sign": {"agree": 2, "disagree": 0}, "on_each_pair's_order": {"agree": 0, "disagree": 0, "too_close_to_tell": 1}, "mean_difference": 0.33, "mean_absolute_difference_as_percent_of_the_mean_size": 13.0, "mean_absolute_difference_in_changes_between_members_as_percent_of_their_mean_size": null}, "RPBE against r²SCAN+rVV10": {"on_each_member's_sign": {"agree": 2, "disagree": 0}, "on_each_pair's_order": {"agree": 0, "disagree": 0, "too_close_to_tell": 1}, "mean_difference": 1.32, "mean_absolute_difference_as_percent_of_the_mean_size": 52.1, "mean_absolute_difference_in_changes_between_members_as_percent_of_their_mean_size": null}}}]}